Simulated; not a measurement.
{"formula": "Pd4Bi", "space_group": "Imma", "property": "plasma frequency and Fermi velocity", "method": {"name": "r²SCAN", "program": "The DFT code and BoltzTraP2 26.3.1", "known_error": "In our tests on 28 metals, its plasma frequencies missed the measured ones by 13% in the median and were mostly too high, most of all in the magnets Fe and FeSn, at 1.7 and 2.6 times the measured."}, "notes": ["BoltzTraP2 interpolated the bands from 12926 irreducible k-points. The sums over the Fermi surface are at 300 K, without spin–orbit coupling. The plasma frequency is Drude's, unscreened. All electrons are taken to have one mean free path λ, which isn't calculated. Correlations that make electrons heavier are left out."], "values": {"plasma_frequency_eV": 2.63, "rms_fermi_velocity_1e5_m_per_s": 2.2, "resistivity_times_mean_free_path_1e-16_ohm_m2": 18.8, "lowest_plasma_frequency_eV": 2.44, "highest_plasma_frequency_eV": 2.8, "resistivity_times_mean_free_path_along_best_axis_1e-16_ohm_m2": 17.2, "resistivity_times_mean_free_path_along_worst_axis_1e-16_ohm_m2": 22.1}, "structure": {"cell": {"a": 4.271, "b": 5.616, "c": 14.195}, "sites": [["Pd", "4a", 0, 0, 0], ["Pd", "4e", 0, 0.25, 0.3999], ["Pd", "8h", 0, 0.0089, 0.1936], ["Bi", "4e", 0, 0.25, 0.6095]], "relaxed_in": "r²SCAN", "starting_structure": "a calculated one from the Alexandria database"}, "ground_state": {"method": "r²SCAN", "program": "dft", "energy_above_hull_meV_per_atom": 84, "magnetic_order": "none"}, "notes_on_the_results": {"notes": ["The plasma frequency is 2.80 eV along a, 2.63 along b and 2.44 along c, with a root mean square of 2.63. On their own k-mesh, these sums have 0.93 states per eV and atom at the Fermi level.", "The resistivity times λ is 17.2 × 10⁻¹⁶ Ω m² along b, 17.7 along a and 22.1 along c, with a harmonic mean of 18.8.", "The remaining notes are on the crystal's structure and ground state.", "Another structure of this formula, one from our own calculations in space group I4/m, lies 81 meV per atom below the crystal."]}, "run_times": {"this_property": ["r²SCAN single point with band energies, 29 runs (10 atoms, 240 k-points): from 9 s (bands at 93 k-points) to 49 s (bands at 923 k-points) on 16 vCPUs, summing to 13 min.", "BoltzTraP2, band interpolation and Boltzmann transport, 4 runs (10 atoms, 7 bands): from 3 s (93 irreducible k-points) to 11 s (1,513 irreducible k-points) on 4 vCPUs (AMD EPYC), summing to 22 s.", "BoltzTraP2, band interpolation and Boltzmann transport, 2 runs (10 atoms, 7 bands): 48 s (4,098 irreducible k-points) and 9.4 min (12,926 irreducible k-points) on 32 vCPUs (Intel Xeon).", "Together these used 8.9 vCPU-hours."]}}